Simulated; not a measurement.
{"fragment": "Ti(HCl)(NH2)CpCl", "formula": "TiC5H8NCl2", "abbreviations": {"Cp": "cyclopentadienyl, C5H5"}, "face": "TiN(100)", "about": "Part of a network of reactions for the thermal atomic layer deposition of TiN on itself. The slab was cut from the crystal at rev-vdW-DF2's lattice (a = 4.230 Å), and is 6.4 Å thick, with its lowest 50% of atoms held and N and Ti outermost. In rev-vdW-DF2 it had the lowest surface energy of 6 endings with the film's own formula, of 6 low-index faces that aren't polar, each in its smallest cell. In rev-vdW-DF2's tests of this slab with Cl, CO and an adatom, a finer k-mesh than the energies' moved an energy of adsorption by up to 0.03 eV (1.4%), a wider cell (where the site was the same) by 0.010 eV (0.5%), and more held layers by 0.12 eV (6.2%), where the percentages are of those energies' mean size. Its low work function can bring the program's warning of density in the vacuum, but 7.5 Å more vacuum moved the energies of NH₃, NH₂ and Br by under 0.001 eV (0.1% of their binding). Vibrations are taken on a rigid slab, so by the reduced mass the stretch of a bond to one of its N, other than H's, can be a quarter or more too low.", "method": "Plane-wave PAW DFT. rev-vdW-DF2 made the structures and vibrations, from starts that learned potentials proposed, and r²SCAN+rVV10, optB88-vdW and RPBE are single points on those structures. optB88-vdW is close kin to rev-vdW-DF2, so their agreement shows little, and RPBE has no dispersion, so it binds large fragments too weakly. A star marks what is adsorbed. Each fragment is alone in its cell on a clean face, where a film that grows is crowded and rough. Energies are electronic, with no zero-point energy unless they say so. The slab is Ti48N48, with its lowest 48 atoms held, in a cell of 1.07 nm² by 27.5 Å, with a dipole correction. Its k-mesh is 2×2 shifted for structures and 3×3 for energies, which are extrapolated from a Gaussian smearing of 0.2 eV. Each energy had a search for lower electronic states. rev-vdW-DF2's also tested for a magnet, and the other methods have spin only where it found one. Free molecules and solids were relaxed in rev-vdW-DF2 too, in cells and meshes of their own, and each method has one cutoff for them and the slab. Atoms count as bonded within 1.22 times the sum of their covalent radii plus 0.1 Å, and hollows of different stacking aren't told apart. Wavenumbers are with the slab held still, so by the reduced mass the stretch of a bond to one of its atoms is too low, by up to about half where that atom is much the lighter.", "search": "The learned potential PET-MAD relaxed 112 starts, which were made by docking it at random sites. It then tried 96 changes to the lowest. Another learned potential relaxed 144 more starts. DFT relaxed 5 of the proposed structures. Its state came from none of those searches' starts, but from a second search or a saddle's descent.", "known_errors": ["Against 9 binding energies of H, O and small molecules on Ru, Rh and Ir, derived from measurements, the mean absolute error was 0.33 eV (29% of the mean size) in rev-vdW-DF2, 0.49 (43%) in r²SCAN+rVV10, 0.33 (29%) in optB88-vdW and 0.29 (25%) in RPBE. In rev-vdW-DF2, all of them were too strong. RPBE's error is mostly that of NH₃ and two alkanes, which it binds too weakly or not at all. In rev-vdW-DF2, 7 differences between them of over 0.2 eV (0.61 on average) were 25% off, and 100% had the right sign. So rev-vdW-DF2 missed our pass mark (0.2 eV and 25%, with differences under 50% off and 85% right in sign). Trends between faces are barely tested. No measured case had a halogen, a precursor or a large ligand, or was on Mo or a compound.", "In all 26 whole reactions that were checked against tabulated enthalpies (of metal halides, carbonyls and RuO₄), all four methods put the way from the gaseous precursor to the film too far uphill, by a mean 1.6 to 1.9 eV a molecule (47% to 57% of the mean size). Their spread doesn't show this error, and how it's shared among the steps is unknown.", "A random 75 early fragments were searched again, about three times as hard and from another seed. In rev-vdW-DF2 that found a state over 0.1 eV lower (3% of a mean formation energy) in 6 of them, by at most 0.8 eV. The larger ones among them had had about 50 to 65 starts on PET-MAD, where later ones have 112."], "first_starts_that_became_something_else_on_PET-MAD": {"Ti(NH2)CpCl2* + H*": 44, "Ti(NH2)CpCl* + HCl*": 40, "Ti(NH2)CpCl* + Cl* + H*": 13, "Ti(NH3)CpCl2*": 3, "others": 1}, "formation_energy_eV": {"reaction": "Ti(solid) + 5 CH4(g) + 2 HCl(g) + NH3(g) → Ti(HCl)(NH2)CpCl* + 8.5 H2(g)", "rev-vdW-DF2": 1.42, "r²SCAN+rVV10": 1.48, "optB88-vdW": 1.03, "RPBE": 4.76, "range": "3.73 eV, 172% of their mean size (0.45 eV without RPBE)", "signs": "agree"}, "in_rev-vdW-DF2": {"bonded": "Ti to 1 N and 4 Ti; C to 1 Ti; Cl to 1 Ti (×2); N to 1 Ti", "bonds_to_the_slab_Å": {"Ti1–N(s)": [1.93], "Ti1–Ti(s)": [2.76, 2.9, 3.07, 3.21], "C6–Ti(s)": [2.44], "Cl12–Ti(s)": [2.81], "Cl14–Ti(s)": [2.74], "N15–Ti(s)": [2.22]}, "own_bonds_Å": {"C2–C4": 1.39, "Ti1–C6": 2.36, "C4–C6": 1.47, "Ti1–H7": 1.99, "C6–C8": 1.47, "C2–C10": 1.43, "C8–C10": 1.39, "Ti1–Cl12": 2.63, "Cl12–H13": 1.46, "Ti1–Cl14": 2.51, "Ti1–N15": 2.03}, "bader_charge_e": -0.55, "bader_charges_e": {"Ti1": 1.54, "C2": -0.08, "C4": -0.12, "C6": -0.35, "C8": -0.13, "C10": -0.09, "Cl12": -0.52, "Cl14": -0.63, "N15": -1.25}, "work_function_eV": {"clean": 3.17, "with_it": 3.33}, "d_band_centre_of_the_bonded_atoms_when_clean_eV": 0.79, "moment_of_the_cell_μB": 0.67, "largest_move_of_a_slab_atom_Å": 0.16, "wavenumbers_cm-1": "60 74 84 104 107 121 123 148 160 181 192 219 232 246 277 295 341 520 526 563 587 604 611 645 679 683 710 790 806 822 858 898 915 1026 1052 1081 1122 1148 1211 1263 1366 1394 1451 1487 2528 3093 3095 3111 3139 3347 3421", "structure_Å": "Ti1 0.00 0.00 1.95; C2 4.29 1.63 2.68; H3 5.02 2.43 2.82; C4 2.92 1.80 2.53; H5 2.37 2.74 2.64; C6 2.27 0.49 2.39; H7 1.51 0.32 3.22; C8 3.39 -0.47 2.50; H9 3.27 -1.55 2.59; C10 4.58 0.23 2.66; H11 5.56 -0.22 2.80; Cl12 -2.51 -0.27 2.71; H13 -1.98 1.09 2.80; Cl14 -0.75 2.29 2.65; N15 0.23 -2.00 2.20; H16 -0.52 -2.56 2.61; H17 1.12 -2.39 2.53; Ti(s) 0.15 -2.12 -0.02; Ti(s) -0.71 2.19 -0.08; Ti(s) 1.88 0.47 -0.02; Ti(s) -2.44 -0.39 -0.10; N(s) -0.27 0.04 0.05"}, "doubts": ["Some of these results are doubtful; see the notes after them."], "notes_on_the_results": {"doubts": ["In DFT 2 of its 5 starts didn't stay whole, and the lowest of those became Ti(NH2)CpCl* + Cl* + H*, so this minimum may be a high and short-lived one, whose energy is no guide to how strongly the face binds it."]}, "run_times": ["a search for a fragment's poses with the learned potential PET-MAD (113 atoms): 881 s on 16 vCPUs (AMD EPYC).", "relaxations with a learned potential, and not DFT (113 atoms): 42 s on one shared H100.", "rev-vdW-DF2 relaxation of a slab, 6 runs (96 to 113 atoms): 72 to 2,198 s each on 16 vCPUs (AMD EPYC, Intel Xeon).", "rev-vdW-DF2 single point on a slab, with a search for lower electronic states, 2 runs (96 atoms): 30 to 1,072 s each on 16 vCPUs (AMD EPYC, Intel Xeon).", "r²SCAN+rVV10 single point on a slab, with a search for lower electronic states (96 atoms): 222 s on 16 vCPUs (AMD EPYC).", "optB88-vdW single point on a slab, with a search for lower electronic states (96 atoms): 52 s on 16 vCPUs (AMD EPYC).", "RPBE single point on a slab, with a search for lower electronic states (96 atoms): 204 s on 16 vCPUs (Intel Xeon).", "rev-vdW-DF2 single point on a slab, with a search for lower electronic states (113 atoms): 702 s on 32 vCPUs (Intel Xeon).", "rev-vdW-DF2 force constants of an adsorbate by finite differences in the DFT code, 3 runs (113 atoms): 1,187 to 2,200 s each on 16 vCPUs (AMD EPYC, Intel Xeon).", "r²SCAN+rVV10 single point on a slab, with a search for lower electronic states (113 atoms): 325 s on 32 vCPUs (AMD EPYC).", "optB88-vdW single point on a slab, with a search for lower electronic states (113 atoms): 193 s on 32 vCPUs (AMD EPYC).", "RPBE single point on a slab, with a search for lower electronic states (113 atoms): 146 s on 32 vCPUs (AMD EPYC)."]}